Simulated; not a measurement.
{"formula": "CsNiAsO4", "space_group": "R-3", "property": "refractive index and optical absorption", "method": {"name": "r²SCAN+U by independent particles, moved to HSE06's gap, without excitons, local fields, phonons or spin–orbit coupling", "program": "dft", "known_error": "We have no test on magnets, and in our tests on 54 other crystals with direct gaps over 1.2 eV, it missed the refractive index measured below the gap by 3% on average."}, "notes": ["In a magnet one shift for all transitions is crude, and those within an ion's own shell, which colour many such crystals, are missing.", "The onsets share the error of HSE06's gap. In our tests on 44 magnetic insulators of 3d metals, HSE06 missed the measured gap, mostly an edge of absorption, by 0.7 eV on average, and was usually too wide.", "The remaining notes are on the crystal's structure and ground state.", "In our tests on oxides of divalent Mn or Ni, the gap in r²SCAN with a U was mostly too narrow, by up to 1.8 eV.", "r²SCAN+U can choose the wrong magnetic order, or give one to a crystal that really has none."], "caution": "Some of these results are doubtful; see the notes after them.", "values": {"refractive_index_at_long_wavelengths": 1.74, "electronic_permittivity": 3.04, "refractive_index_at_589_nm": 1.77, "refractive_index_at_589_nm_by_polarisation": {"across c": 1.78, "along c": 1.75}, "birefringence_at_long_wavelengths": 0.021, "birefringence_at_589_nm": 0.023, "abbe_number": 42, "onset_of_direct_absorption_at_1_per_μm_eV": 5.31, "onset_above_band_gap_eV": 0.54, "onset_of_direct_absorption_at_10_per_μm_eV": 5.54, "direct_absorption_at_589_nm_per_μm": 0, "efficiency_of_an_ideal_solar_cell_0.5_μm_thick_by_direct_absorption_percent": 0.0}, "structure": {"cell": {"a": 5.058, "c": 31.317}, "sites": [["Cs", "6c", 0, 0, 0.2105], ["Ni", "6c", 0, 0, 0.3343], ["As", "6c", 0, 0, 0.0545], ["O", "6c", 0, 0, 0.108], ["O", "18f", 0.0087, 0.3461, 0.6291]], "relaxed_in": "r²SCAN+U (U = 2.4 eV on Ni)", "starting_structure": "a calculated one from the Open Quantum Materials Database"}, "ground_state": {"method": "r²SCAN+U", "program": "dft", "energy_above_hull_meV_per_atom": 0, "magnetic_order": "antiferromagnetic"}, "notes_on_the_results": {"notes": ["Every transition is moved up by 1.01 eV, which makes the least direct gap 4.77 eV, as in HSE06. That is also its band gap.", "The transition across r²SCAN+U's least direct gap is forbidden or nearly so: its Kane energy 2|p|²/m is under 0.01 eV. The first transition at that point whose mean Kane energy is 1 eV or more lies 1.07 eV higher.", "Direct absorption that is under 1 per μm, but can still matter in a thick piece, begins at the least direct gap of 4.77 eV.", "Some polarisation reaches 1 per μm at 5.28 eV, and at 5.51 eV all of them do, a spread of 0.23 eV. By axis, it is first reached at 5.29 eV across c and 5.48 eV along c.", "Up to 12 eV, the mean ε₂, smoothed by 0.1 eV, has peaks of 2.1 at 6.5 eV, 2.1 at 7.8 eV and 2.5 at 10.0 eV.", "The order of its spins splits polarisations that the given structure makes alike, so the spread of the onsets is unsure, and the birefringence may owe something to that order."]}, "run_times": {"this_property": ["HSE06 single point with band energies (28 atoms, 16 k-points, bands at 5 k-points, spin-polarised): 3.1 min on 16 vCPUs (Intel Xeon).", "r²SCAN+U single point with independent-particle optics (28 atoms, 128 k-points, 246 bands, k·p interpolation between the k-points, spin-polarised): 8.6 min on 16 vCPUs (Intel Xeon).", "r²SCAN+U single point with independent-particle optics (28 atoms, 128 k-points, 1 k-point for the optics, 72 empty bands, spin-polarised): 2.9 min on 16 vCPUs (Intel Xeon).", "Together these used 3.9 vCPU-hours."]}}